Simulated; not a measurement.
{"material": "amorphous Ta₇₁Si₂₄Al₅ oxide", "nominal_atomic_percent": {"Al": 1.5, "O": 69.97, "Si": 7.21, "Ta": 21.32}, "how_its_cells_were_made": "The learned potential PET-MAD-S 1.6 cooled 6 melts of about 101 atoms (starting temperature 4100 to 4500 K) at 91 to 99 K/ps, with its pressure corrected to DFT's, to 45% of their starting temperature, and then to 300 K in a few ps. VASP, in r²SCAN+rVV10 without spin, then relaxed each glass's atoms and volume at 0 K. Springs kept the hot anions from pairing. So fast a quench leaves more disorder than a real glass has, and the composition may really crystallise or unmix.", "cell": "Number 3 of 6. One cell's values scatter about the glass's.", "atoms_in_the_cell": {"Al": 1, "O": 70, "Si": 8, "Ta": 21}, "structure": {"method": "A learned potential's quench, last relaxed in r²SCAN+rVV10 by our DFT code.", "cubic_cell_side_angstrom": 11.19, "positions_angstrom": {"Al": [[9.54, 9.12, 6.28]], "O": [[3.82, 5.92, 9.21], [3.9, 0.42, 5.82], [5.31, 9.4, 1.68], [1.93, 3.63, 5.01], [3.72, 3.1, 2.72], [5.93, 11.11, 7.11], [10.8, 2.15, 6.58], [9.56, 0.63, 3.05], [1.75, 4.78, 10.25], [4.17, 5.07, 4.42], [3.62, 2.14, 8.96], [1.66, 9.94, 9.7], [6.68, 6.51, 8.82], [0.41, 1.61, 3.87], [0.84, 9.12, 7.3], [6.15, 2.23, 8.3], [10.03, 10.89, 9.72], [6.38, 7.07, 4.68], [0.88, 0.86, 0.02], [4.08, 7.76, 11.05], [4.36, 7.05, 2.4], [7.72, 5.5, 6.3], [5.48, 4.22, 9.97], [10.37, 10.59, 5.63], [8.2, 4.45, 8.74], [8.91, 6.39, 10.43], [1.92, 1.64, 2.1], [10.67, 8.47, 9.54], [8.96, 5.78, 1.68], [10.06, 4.48, 4.78], [3.2, 8.83, 6.07], [5.65, 2.06, 1.06], [1.0, 1.46, 8.79], [0.02, 3.77, 2.4], [1.33, 7.17, 0.71], [8.61, 1.78, 9.52], [9.16, 6.75, 7.83], [10.22, 8.22, 1.37], [10.86, 4.86, 7.15], [2.27, 5.03, 2.54], [2.06, 6.25, 6.0], [8.3, 1.4, 4.94], [3.6, 11.04, 8.29], [8.25, 8.8, 5.14], [7.57, 3.49, 0.19], [10.59, 7.6, 5.92], [4.28, 3.01, 6.43], [6.61, 6.83, 0.39], [5.96, 4.48, 2.12], [3.56, 0.29, 0.03], [9.92, 1.66, 0.74], [1.23, 8.6, 4.09], [0.21, 6.6, 3.01], [3.94, 5.33, 0.41], [5.45, 9.7, 4.34], [3.15, 2.86, 0.08], [6.98, 0.01, 2.88], [8.36, 8.97, 10.6], [7.69, 2.56, 2.67], [0.36, 10.28, 2.06], [8.91, 6.51, 4.2], [7.72, 8.12, 2.5], [5.77, 8.45, 6.98], [4.73, 5.71, 6.81], [1.76, 7.42, 9.02], [10.69, 3.31, 9.43], [2.28, 4.0, 7.84], [8.9, 9.45, 7.86], [2.66, 8.96, 1.82], [4.36, 0.33, 2.8]], "Si": [[6.73, 3.19, 1.53], [4.1, 8.34, 1.44], [7.78, 7.71, 4.05], [9.36, 9.43, 9.39], [8.03, 1.13, 3.34], [0.9, 8.78, 8.88], [8.32, 6.07, 9.0], [5.55, 10.44, 2.91]], "Ta": [[1.52, 8.01, 5.84], [5.41, 6.19, 10.38], [10.2, 1.12, 5.11], [3.31, 4.58, 6.06], [0.45, 3.34, 7.84], [8.54, 7.55, 0.78], [10.49, 1.45, 10.13], [9.59, 5.9, 6.07], [7.3, 3.05, 9.53], [2.45, 0.45, 9.68], [6.22, 6.7, 6.54], [4.65, 1.33, 7.4], [2.36, 6.51, 10.54], [0.08, 0.89, 1.91], [10.15, 5.29, 3.0], [4.21, 5.17, 2.54], [3.85, 1.56, 1.44], [1.74, 3.32, 3.17], [3.47, 3.89, 9.79], [0.8, 8.36, 2.2], [4.79, 9.94, 6.08]]}}, "density": {"method": "The volume that VASP's r²SCAN+rVV10 gave after the learned potential's quench.", "known_error": "It was 4% from the measured density (root mean square) in 45 oxide glasses and dense films.", "g_per_cm3": 6.13}, "thermal_conductivity": {"method": "Calculated by the harmonic theory of Allen and Feldman, in r²SCAN+rVV10 without spin, by our plane-wave PAW DFT code. That relaxed the cell's atoms again at its volume, to 0.003 eV/Å, and found its force constants by perturbation theory, at 500 eV and Γ. They were interpolated to 4×4×4 wavevectors, with the long-ranged forces of the Born charges. A mode's diffusivity sums its couplings to the others by the heat flux, and we gave that sum's delta function a Gaussian's standard deviation of 1.2 meV, which is four spacings of the lower half of the modes. The modes have Bose–Einstein statistics, and the structure is frozen at every temperature. Anharmonicity, the long free paths of sound waves, any electrons' heat and a film's interfaces are left out.", "known_error": "It usually reads low, and it failed its check on films. For about 55 bulk oxide glasses at room temperature, it gave a median 0.8 of the measured value, and 0.65 to 1.1 for eight in ten. About a quarter of those were measured as diffusivities, which we multiplied by our own heat capacities. For 19 oxide and nitride films the median was 0.8 too, but that range was 0.5 to 1.6, and it predicted the changes between one laboratory's films no better than assuming none. In–Zn and In–Ga–Zn oxides read 0.45 to 0.75, and no oxide of Hf or Zr could be checked. Other temperatures are nearly unchecked, and the cold values can be much lower still, as Si₃N₄'s was at 100 K.", "at_300_k_w_per_m_k": 0.628, "along_x_y_and_z_at_300_k_w_per_m_k": [0.619, 0.641, 0.625], "by_temperature_w_per_m_k": {"100 K": 0.329, "150 K": 0.441, "200 K": 0.521, "250 K": 0.582, "300 K": 0.628, "400 K": 0.692, "500 K": 0.732, "600 K": 0.757}}, "dielectric_response": {"method": "Perturbation theory in r²SCAN+rVV10 by our DFT code, on a shifted 2×2×2 mesh, with the ions' part from the harmonic modes at Γ. One soft mode can dominate that part in a cell.", "known_error": "These weren't themselves checked against measurements. In 356 oxide cells both constants were a median 2% above those of a method in VASP, whose static constant erred by about 25% against measured oxides. That one was 1.6 to 1.8 times too high for five of nine films with much La or Zr, and only 0.4 to 0.6 of the four highest measured constants, those of Nb₂O₅, SrTa₂O₆, LaLuO₃ and a bismuth borate.", "electronic_dielectric_constant": 3.66, "static_dielectric_constant": 13.1, "mean_born_charges_e": {"Al": 3.19, "O": -2.23, "Si": 3.79, "Ta": 5.84}}, "run_times": ["r²SCAN+rVV10 relaxation, perturbation theory with a field and Allen–Feldman sums in our DFT code (100 atoms): 480 s on 16 vCPUs (AMD EPYC)."]}